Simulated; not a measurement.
{"material": "amorphous La₃₈Al₂₄Hf₂₁Si₁₇ oxide", "family": "amorphous high-κ oxides", "design": {"base": "La", "second": "Si", "second_percent": 17, "third": "Al", "third_percent": 24, "fourth": "Hf", "fourth_percent": 21, "nitrogen": 0}, "nominal_atomic_percent": {"Al": 8.92, "Hf": 7.81, "La": 14.13, "O": 62.83, "Si": 6.32}, "method": "One cell of this glass, which learned potentials quenched from the melt and DFT then relaxed. One cell's values scatter about the glass's. Springs kept the hot anions from pairing. So fast a quench leaves more disorder than a real glass has, and the composition may really crystallise or unmix. VASP then calculated the cells in r²SCAN+rVV10 at one k-point, without spin. A cell counts as relaxed if no force is over 0.15 eV/Å. A learned potential proposes how the ions follow a strain or a field, and directions in which it slides are pinned. That can leave one cell's modulus a fifth too high. The moduli are Voigt's averages, an upper bound. Neighbours are counted within 1.32 times the cation's usual distance to its three nearest anions, and their means are over the cations. The mean bond length averages each kind of bond's median. The formation energy is from the elements' crystals and molecules, whose runs had their own cutoff and k-meshes, with no correction. The electrons' responses are plain r²SCAN's. The spectrum is of independent electrons on a finer mesh, with the empty bands raised by HSE06's shift. Tauc's line is fitted where α is 30,000 to 200,000 per cm, and no gap is given where it ends well below the cells' lowest transitions. The index is at 633 nm, from ε∞ in a finite field, with that spectrum's dispersion.", "check_against_measurements": {"summary": "Against measurements on dense films and bulk glasses of oxides and oxynitrides, this method's mean error, and its root-mean-square error in a change, were: density 1% low and 5% (45 cases); Young's modulus 18% low and 21% (29 cases); index 1% high and 3% (34 cases); dielectric constant κ 3% low and 37% (76 cases); Tauc gap 13% low and 23% (31 cases, and 1 with no value). Over amorphous materials of all sorts, they were 1% high and 2% for 50 bond lengths, and 1% high and 13% for 53 coordination numbers. No formation energy or thermal conductivity was compared.", "properties": {"density": {"bar": "met", "least_change_taken_as_resolved": "12%"}, "Young's modulus": {"bar": "missed, with an error in a change of 21% (23% among films), against a bar of 11% and 64% for predicting no change", "least_change_taken_as_resolved": "26%"}, "refractive index": {"bar": "missed, with an error in a change of 4.1% among films, against a bar of 3.5% and 19% for predicting no change", "least_change_taken_as_resolved": "7%"}, "dielectric constant κ": {"bar": "missed, with an error in a change of 37% (45% among films), against a bar of 15% and 90% for predicting no change", "least_change_taken_as_resolved": "57%"}, "Tauc gap": {"bar": "missed, with an error in a change of 23%, against a bar of 9% and 39% for predicting no change", "least_change_taken_as_resolved": "26%"}, "mean bond length": {"bar": "missed, with an error in a change of 2.7% among films, against a bar of 2% and 22% for predicting no change", "least_change_taken_as_resolved": "4%"}, "mean coordination number": {"bar": "missed, with an error in a change of 13% (15% among films), against a bar of 10% and 69% for predicting no change", "least_change_taken_as_resolved": "17%"}}}, "atoms_in_the_cell": {"Al": 9, "Hf": 8, "La": 13, "O": 63, "Si": 7}, "density_g_per_cm3": 5.577, "youngs_modulus_gpa": 96.686, "mean_coordination": 5.541, "mean_bond_length_angstrom": 2.154, "formation_energy_ev_per_atom": -3.493, "static_dielectric_constant": 15.088, "refractive_index": 1.868, "tauc_gap_ev": 6.01, "bulk_modulus_gpa": 84.959, "shear_modulus_gpa": 36.894, "electronic_dielectric_constant": 3.413, "hse06_gap_between_levels_at_gamma_ev": 5.221, "failures": [], "structure_from_the_learned_potential": {"cubic_cell_side_angstrom": 11.216, "positions_angstrom": {"Al": [[1.654, 1.815, 2.172], [10.897, 0.218, 5.79], [7.229, 2.774, 1.949], [4.943, 1.172, 9.392], [7.555, 5.301, 0.015], [2.23, 2.222, 5.16], [6.481, 6.966, 9.232], [1.081, 9.101, 7.147], [10.041, 2.805, 2.858]], "Hf": [[9.775, 4.959, 5.64], [4.923, 7.716, 0.839], [1.422, 4.31, 8.11], [3.38, 10.639, 1.035], [9.9, 6.14, 1.997], [5.618, 4.888, 3.248], [1.365, 5.028, 2.92], [4.922, 1.504, 3.109]], "La": [[8.874, 0.007, 8.444], [4.584, 3.762, 7.461], [3.246, 10.101, 4.905], [7.84, 2.114, 5.619], [6.954, 6.773, 6.263], [3.551, 3.45, 0.228], [7.496, 10.748, 1.542], [1.662, 7.169, 11.17], [10.579, 8.202, 4.649], [3.634, 7.776, 8.109], [1.929, 0.643, 8.889], [10.175, 6.828, 8.847], [10.631, 3.218, 10.699]], "O": [[9.796, 1.295, 6.592], [4.481, 10.729, 2.78], [0.661, 2.632, 8.873], [6.162, 11.202, 9.095], [2.438, 5.96, 4.25], [2.272, 5.143, 1.225], [10.722, 11.133, 9.973], [7.988, 7.151, 8.413], [10.689, 5.784, 4.003], [6.925, 2.624, 7.747], [5.501, 6.113, 8.052], [7.504, 8.898, 4.534], [1.609, 10.182, 11.108], [2.244, 3.281, 6.522], [3.707, 0.645, 10.537], [7.872, 4.644, 6.007], [7.751, 10.83, 6.34], [4.459, 3.507, 2.461], [5.296, 9.851, 0.141], [1.38, 8.64, 5.462], [4.784, 5.133, 5.137], [9.228, 5.819, 0.175], [7.079, 6.405, 3.765], [3.926, 1.598, 8.071], [4.83, 6.229, 2.085], [7.097, 4.456, 1.485], [8.807, 2.119, 1.844], [6.498, 6.652, 10.95], [5.74, 2.658, 9.992], [3.24, 8.622, 1.425], [7.779, 9.925, 10.563], [0.435, 6.87, 1.96], [6.537, 8.542, 2.082], [10.513, 10.377, 1.389], [2.862, 5.758, 6.931], [10.808, 10.028, 6.917], [5.818, 8.619, 9.091], [7.658, 4.41, 9.74], [4.13, 7.617, 5.661], [10.868, 4.94, 7.252], [10.524, 10.636, 4.1], [11.137, 1.459, 2.64], [1.722, 3.044, 3.556], [0.477, 5.251, 9.821], [3.135, 4.199, 9.207], [8.496, 1.966, 9.796], [1.641, 10.992, 2.574], [1.31, 0.761, 5.507], [3.823, 1.533, 4.773], [5.34, 9.965, 5.686], [2.551, 9.982, 7.532], [3.823, 7.202, 10.424], [3.331, 1.45, 1.758], [1.092, 7.802, 8.323], [9.388, 6.948, 6.068], [6.617, 2.975, 3.631], [10.7, 4.195, 1.979], [9.682, 3.217, 4.482], [8.967, 7.815, 2.691], [10.803, 8.492, 10.723], [6.246, 1.427, 1.409], [1.316, 2.455, 0.553], [6.816, 0.269, 3.985]], "Si": [[0.02, 11.05, 2.695], [6.258, 9.876, 10.0], [7.422, 7.881, 3.23], [3.481, 6.153, 5.463], [6.788, 10.323, 5.164], [7.251, 2.896, 9.318], [11.187, 10.023, 11.053]]}}, "structure_relaxed_by_dft": {"cubic_cell_side_angstrom": 11.17, "positions_angstrom": {"Al": [[1.654, 1.811, 2.162], [10.85, 0.222, 5.781], [7.2, 2.747, 1.911], [4.919, 1.166, 9.35], [7.541, 5.295, 0.008], [2.229, 2.212, 5.138], [6.439, 6.935, 9.198], [1.071, 9.068, 7.143], [9.993, 2.793, 2.835]], "Hf": [[9.708, 4.954, 5.617], [4.908, 7.684, 0.856], [1.402, 4.308, 8.072], [3.358, 10.579, 1.03], [9.866, 6.127, 1.982], [5.616, 4.849, 3.24], [1.36, 5.013, 2.899], [4.916, 1.473, 3.099]], "La": [[8.82, 0.032, 8.413], [4.557, 3.754, 7.409], [3.252, 10.061, 4.893], [7.812, 2.107, 5.586], [6.897, 6.763, 6.23], [3.545, 3.415, 0.202], [7.547, 10.717, 1.52], [1.665, 7.123, 11.11], [10.552, 8.164, 4.63], [3.615, 7.754, 8.07], [1.895, 0.657, 8.877], [10.113, 6.799, 8.821], [10.576, 3.214, 10.663]], "O": [[9.774, 1.323, 6.583], [4.446, 10.658, 2.791], [0.639, 2.624, 8.825], [6.154, 11.167, 9.066], [2.426, 5.959, 4.221], [2.263, 5.104, 1.2], [10.656, 11.093, 9.94], [7.938, 7.152, 8.372], [10.625, 5.758, 3.978], [6.904, 2.592, 7.716], [5.471, 6.069, 8.021], [7.472, 8.852, 4.528], [1.59, 10.131, 11.069], [2.225, 3.281, 6.488], [3.691, 0.642, 10.497], [7.799, 4.627, 5.973], [7.758, 10.794, 6.305], [4.463, 3.471, 2.434], [5.265, 9.8, 0.134], [1.386, 8.601, 5.464], [4.761, 5.09, 5.119], [9.217, 5.79, 0.149], [7.08, 6.366, 3.726], [3.901, 1.598, 8.035], [4.816, 6.185, 2.086], [7.087, 4.435, 1.465], [8.78, 2.085, 1.809], [6.484, 6.646, 10.918], [5.707, 2.66, 9.955], [3.215, 8.564, 1.426], [7.761, 9.854, 10.512], [0.451, 6.85, 1.966], [6.506, 8.523, 2.073], [10.445, 10.341, 1.39], [2.829, 5.747, 6.893], [10.759, 9.997, 6.919], [5.785, 8.587, 9.029], [7.611, 4.427, 9.671], [4.157, 7.581, 5.637], [10.803, 4.929, 7.225], [10.442, 10.605, 4.1], [11.1, 1.458, 2.642], [1.723, 3.037, 3.543], [0.468, 5.226, 9.787], [3.119, 4.198, 9.165], [8.453, 1.979, 9.798], [1.626, 10.91, 2.581], [1.311, 0.745, 5.468], [3.834, 1.544, 4.772], [5.332, 9.933, 5.712], [2.536, 9.95, 7.537], [3.829, 7.164, 10.374], [3.317, 1.421, 1.765], [1.096, 7.759, 8.308], [9.334, 6.933, 6.038], [6.612, 2.947, 3.599], [10.656, 4.178, 1.965], [9.63, 3.213, 4.456], [8.951, 7.819, 2.661], [10.734, 8.444, 10.68], [6.221, 1.392, 1.391], [1.311, 2.413, 0.533], [6.788, 0.26, 3.961]], "Si": [[0.011, 11.005, 2.701], [6.232, 9.828, 9.96], [7.407, 7.857, 3.208], [3.469, 6.131, 5.432], [6.771, 10.278, 5.152], [7.215, 2.9, 9.283], [11.122, 9.973, 11.012]]}}, "run_times": ["melt and quench on the learned potential PET-MAD-S 1.6 (with VASP's single points, to correct its pressure), 6 runs (97 to 102 atoms): 7,129 to 14,364 s each on 4 vCPUs (AMD EPYC).", "r²SCAN+rVV10 relaxation in VASP, 6 runs (97 to 102 atoms): 379 to 1,625 s each on 16 vCPUs (AMD EPYC, Intel Xeon).", "r²SCAN response to a field in VASP, 4 runs (100 to 102 atoms): 1,531 to 3,650 s each on 16 vCPUs (AMD EPYC).", "r²SCAN+rVV10 force constants in VASP, 4 runs (100 to 102 atoms): 702 to 1,624 s each on 16 vCPUs (AMD EPYC).", "r²SCAN+rVV10 elastic constants in VASP, 6 runs (97 to 102 atoms): 1,029 to 2,543 s each on 16 vCPUs (AMD EPYC, Intel Xeon).", "HSE06 levels in VASP, 4 runs (100 to 102 atoms): 310 to 385 s each on 16 vCPUs (AMD EPYC, Intel Xeon).", "r²SCAN optical spectrum in VASP, 4 runs (100 to 102 atoms): 722 to 1,377 s each on 16 vCPUs (AMD EPYC, Intel Xeon)."]}